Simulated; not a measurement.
{"formula": "Ba2MnInS5", "space_group": "Cmc2_1", "property": "dielectric response", "method": {"name": "r²SCAN+rVV10 finite displacements for the vibrations and the Born charges, by forces and Berry phases, and PBEsol+U (U = 3.9 eV on Mn) perturbation theory for the electronic permittivity, at 0 K, in its magnetic order and averaged over that order's domains", "program": "dft", "known_error": "In our tests on magnetic insulators, nearly all with a U, PBEsol's electronic permittivity on its own structures was typically 17% above the measured one (17 crystals, whose mean errors ran from 5 to 40%), and in CrN, where it stood in as it does here, both permittivities were about 35% above those of one measured film."}, "notes": ["The remaining notes are on the crystal's structure and ground state.", "Without a U, the gap in r²SCAN+rVV10 of a compound with moments on an open d shell can be several times too narrow.", "r²SCAN+rVV10 can choose the wrong magnetic order, or give one to a crystal that really has none."], "caution": "Some of these results are doubtful; see the notes after them.", "values": {"static_permittivity": null, "electronic_permittivity": null, "ionic_permittivity": null, "refractive_index": null, "principal_refractive_indices": null, "birefringence": null, "reflectance_below_the_gap": null, "electronic_polarisability_Å3_per_formula_unit": null, "static_permittivity_tensor": null, "electronic_permittivity_tensor": null, "born_charges_e": null, "infrared_active_frequencies_cm-1": null, "permittivity_that_each_adds": null, "other_optical_frequencies_cm-1": null, "highest_polar_longitudinal_frequency_cm-1": null}, "structure": {"cell": {"a": 4.128, "b": 17.627, "c": 12.388}, "sites": [["Ba", "4a", 0, 0.1237, 0], ["Ba", "4a", 0, 0.1251, 0.3666], ["Mn", "4a", 0, 0.4375, 0.2475], ["In", "4a", 0, 0.2061, 0.6683], ["S", "4a", 0, 0.039, 0.6703], ["S", "4a", 0, 0.3063, 0.036], ["S", "4a", 0, 0.3115, 0.3165], ["S", "4a", 0, 0.3466, 0.6825], ["S", "4a", 0, 0.4953, 0.4066]], "relaxed_in": "r²SCAN+rVV10", "starting_structure": "a calculated one from the Alexandria database"}, "ground_state": {"method": "r²SCAN+rVV10", "program": "dft", "energy_above_hull_meV_per_atom": 83, "magnetic_order": "antiferromagnetic"}, "notes_on_the_results": {"notes": ["Perturbation theory here doesn't take r²SCAN with spin, so the electronic permittivity is PBEsol+U's, on the same structure. HSE06 gave no electronic permittivity. One of its runs stopped before its end. So PBEsol stood in for HSE06, with a U of 3.9 eV on Mn. In our tests PBEsol+U's value was 8 to 34% above HSE06's in seven magnets, and 81% in one with a narrow gap, so it doesn't compare well with another crystal's in HSE06.", "The numbers that follow are only as calculated, and are too unsure to count as results. In PBEsol+U the least direct gap is only 0.27 eV, under our limit of 0.3 eV, below which the response to a field may not be converged.", "Electronic permittivity ε∞, with the ions held: 18.60 along a, 12.64 along b and 16.97 along c, with a mean of 16.07. Well below the gap and above the vibrations, the mean gives a refractive index of 4.009, and the birefringence is 0.758.", "Born charges in e, as means over directions, with their range over an element's sites: Ba +2.70 to +2.81, Mn +2.50, In +3.28, S −2.68 to −0.99.", "Static permittivity, with the ions free and the cell held: 30.7 along a, 23.2 along b and 31.0 along c, with a mean of 28.3. Of the 12.3 that the ions add to the mean permittivity, 1.48 comes from the vibration at 59 cm⁻¹ (kinetic energy 36% S, 34% Ba and 21% In), 1.34 from that at 125 cm⁻¹ (86% S) and 1.22 from that at 79 cm⁻¹ (41% S, 31% Ba and 27% Mn). The lowest vibration that adds 0.1 or more is at 39 cm⁻¹ (32% Ba, 25% S, 22% In and 21% Mn), and adds 0.20. The polar vibrations' mean frequency, weighted by what each adds and taken over inverse squares, is 80 cm⁻¹.", "Optical vibrations at Γ, without the longitudinal shift, run from 39 to 360 cm⁻¹, and number 51. The lowest optical vibration's kinetic energy is 32% Ba, 25% S, 22% In and 21% Mn, and the highest one's 60% S and 40% Mn. With the field that a long polar wave brings, the highest frequency in any direction is 360 cm⁻¹.", "For comparison, the crystal was relaxed again and calculated wholly in PBEsol, with a U of 3.9 eV on Mn, without dispersion forces. Its volume there is 2.3% smaller. Its gap on the k-mesh is then 0.56 eV. That gives a mean electronic permittivity of 9.01 and no firm static one, with the lowest vibration at 30 cm⁻¹. That relaxation, and any run in PBEsol with phonons or Berry phases, count in this record's times, but not in its values."]}, "run_times": {"this_property": ["r²SCAN+rVV10 finite-difference Γ-point phonons with their ground state (36 atoms, 48 k-points, spin-polarised): 2.0 h on 16 vCPUs (Intel Xeon).", "r²SCAN+rVV10 single point with Berry-phase polarisation, 55 runs (36 atoms, 60 k-points, spin-polarised): 63 s to 4.6 min each on 16 vCPUs (Intel Xeon), summing to 2.1 h.", "HSE06 single point (36 atoms, 12 k-points, spin-polarised): 2.2 min on 16 vCPUs (Intel Xeon).", "HSE06 DFPT permittivity and Born charges with their ground state, unfinished (36 atoms, 12 k-points, spin-polarised): 10 h on 32 vCPUs (Intel Xeon).", "PBEsol+U single point, 2 runs (36 atoms, 12 k-points, spin-polarised): 32 to 43 s each on 4 vCPUs (Intel Xeon).", "PBEsol+U single point, 3 runs (36 atoms, spin-polarised): from 31 s to 54 s (both of those: 48 k-points) on 16 vCPUs, summing to 2.0 min.", "PBEsol+U search for the lowest filling of the orbitals (36 atoms, 4 k-points, spin-polarised, light settings): 33 s on 4 vCPUs (Intel Xeon).", "PBEsol+U single point with band energies, 5 runs (36 atoms, 48 k-points, spin-polarised): from 62 s (bands at 25 k-points) to 5.5 min (bands at 81 k-points) on 16 vCPUs, summing to 13 min.", "PBEsol+U DFPT permittivity and Born charges with their ground state (36 atoms, 48 k-points, 75-point k-mesh for the density and further k-points of its own for the field's response, spin-polarised): 7.7 min on 32 vCPUs (Intel Xeon).", "PBEsol+U relaxation, 2 runs (36 atoms, 24 k-points, spin-polarised): 24 s (2 steps) and 70 s (12 steps) on 16 vCPUs (AMD EPYC).", "PBEsol+U DFPT Γ-point phonons, permittivity and Born charges with their ground state (36 atoms, 48 k-points, further k-points of its own for the field's response, spin-polarised): 21 min on 16 vCPUs (Intel Xeon).", "Together these used 400 vCPU-hours."]}}